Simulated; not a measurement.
{"formula": "K2ZnBr4", "space_group": "P2_1", "property": "piezoelectric response", "method": {"name": "r²SCAN+rVV10, from the Berry phases and stresses of strained cells, the Born charges and the vibrations at Γ, at 0 K, with the response to a field in r²SCAN", "program": "dft", "known_error": "In our tests of r²SCAN on three crystals like wurtzite, d₃₃ was 2 to 20% from the measured one, and a soft crystal's coefficients, or those whose electrons' and atoms' parts largely cancel, can be much further off."}, "notes": ["The coefficients are the independent ones of one domain, in Voigt's notation, with x along a and y in the plane of a and b. e is for a held strain, and d for a free crystal. Both change sign in the inverted crystal.", "The remaining notes are on the crystal's structure and ground state.", "The gap of a halide in r²SCAN+rVV10 is typically 25 to 35% too narrow, by our tests."], "caution": "Some of these results are doubtful; see the notes after them.", "structure": {"cell": {"a": 7.167, "b": 7.399, "c": 8.934, "beta": 108.71}, "sites": [["K", "2a", 0.2124, 0, 0.05], ["K", "2a", 0.2704, -0.0021, 0.571], ["Zn", "2a", 0.2189, 0.5308, 0.7961], ["Br", "2a", 0.0181, 0.2634, 0.7427], ["Br", "2a", 0.0241, 0.2702, 0.2703], ["Br", "2a", 0.4006, 0.5582, 0.073], ["Br", "2a", 0.419, 0.5506, 0.6272]], "relaxed_in": "r²SCAN+rVV10", "starting_structure": "a measured one from the Crystallography Open Database"}, "values": {"largest_longitudinal_e_C_per_m2": 0.41, "largest_longitudinal_d_pC_per_N": 22.4, "largest_shear_d_pC_per_N": null, "size_of_hydrostatic_d_pC_per_N": null, "largest_longitudinal_g_mV_m_per_N": 256, "largest_thickness_coupling_k2_percent": null, "largest_shear_thickness_coupling_k2_percent": null, "largest_clamped_film_e31f_C_per_m2": 0.31, "largest_harvesting_figure_GPa": 1.2, "e_C_per_m2": {"e14": 0.01, "e16": 0.01, "e21": -0.02, "e22": -0.41, "e23": 0.16, "e25": -0.01, "e34": 0.02, "e36": 0.0}, "d_pC_per_N": null, "elastic_constants_GPa": {"C11": 23.4, "C12": 8.2, "C13": 11.5, "C22": 23.7, "C23": 8.8, "C33": 25.5, "C44": 7.0, "C55": 9.3, "C66": 4.8, "C15": -5.8, "C25": 0.3, "C35": 4.5, "C46": -0.8}}, "ground_state": {"method": "r²SCAN+rVV10", "program": "dft", "energy_above_hull_meV_per_atom": 0, "magnetic_order": "none"}, "notes_on_the_results": {"notes": ["Strain coefficients, for a free crystal, as calculated but too unsure to count: d₁₄ = 1.7, d₁₆ = 3.1, d₂₁ = −4.9, d₂₂ = −22.4, d₂₃ = 18.3, d₂₅ = −11.9, d₃₄ = 2.6 and d₃₆ = 0.6 pC/N.", "The longitudinal e is largest in size along b, at −0.41 C/m². Of that, +0.05 comes from the electrons with the atoms held, and −0.46 from the atoms' shifts, to which the vibration at 34 cm⁻¹ (80% Br and 19% K, by kinetic energy) gives −0.33.", "The coupling k² of a plate's longitudinal thickness vibration is too unsure to count as a result, since a strain or a vibration is so soft that a small error in its stiffness would change it by more than a quarter. A shear thickness vibration's k² is too unsure to count as a result, since a small error in the forces would change it by more than a quarter.", "In a film that its substrate holds in the plane, the transverse coefficient e₃₁,f, which is the charge on its faces for a stretch in the plane, is up to 0.31 C/m² in size, with the film's normal along b. With that normal, e₃₁,f is +0.31 C/m² for a stretch along (x, y, z) = (−0.01, 0.00, 1.00), against +0.13 for one across that. Of the +0.31, −0.05 comes from the electrons with the atoms held, and +0.36 from the atoms' shifts, to which the vibration at 34 cm⁻¹ (80% Br and 19% K, by kinetic energy) gives +0.25. The harvesting figure e₃₁,f²/ε is up to 1.2 GPa, with the normal along b, where the film's relative permittivity is 9.3.", "The strain coefficients d are too unsure to count one by one, since together they would change by more than a quarter with C₁₁, C₂₂, … C₆₆ each 1 GPa stiffer and the vibrations stiffer by their likely error. Most of that change comes from the vibrations, the lowest of which is at 34 cm⁻¹. So stiffened, the largest shear coefficient would be 23.1 pC/N. The largest longitudinal d is less sensitive, and is 22.4 pC/N in size, with the field along b. A plate's largest voltage coefficient g is less sensitive, and is 256 mV m/N in size, with the field along b. The hydrostatic coefficient is too unsure to count as a result, since a small error in the forces would change it by more than a quarter. The least principal strain coefficient for a field along the polar axis is too unsure to count as a result, since a small error in the forces would change it by more than a quarter.", "Those oversensitive figures came out as follows: the longitudinal k² 8.7%, the shear k² 8.9%, the largest shear coefficient 32.9 pC/N, the hydrostatic coefficient 9.0 pC/N and the least principal strain coefficient −19.8 pC/N."]}, "run_times": {"this_property": ["r²SCAN+rVV10 finite-difference Γ-point phonons with their ground state (14 atoms, 24 k-points): 2.2 min on 16 vCPUs (AMD EPYC).", "r²SCAN DFPT permittivity and Born charges with their ground state (14 atoms, 24 k-points, further k-points of its own for the field's response): 23 s on 16 vCPUs (AMD EPYC).", "r²SCAN+rVV10 single point with Berry-phase polarisation, 5 runs (14 atoms, 48 k-points): 25 to 28 s each on 4 vCPUs (AMD EPYC), summing to 2.2 min.", "r²SCAN+rVV10 single point with Berry-phase polarisation, 4 runs (14 atoms, 48 k-points): 9 to 12 s each on 16 vCPUs (AMD EPYC), summing to 42 s.", "Together these used 61 vCPU-minutes."]}}